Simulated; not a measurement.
{"formula": "Fe2RhIr3", "space_group": "Cmcm", "property": "band gap", "method": {"name": "HSE06, without phonons or spin–orbit coupling", "program": "dft", "known_error": "In our tests HSE06 closed several narrow gaps, of up to 0.3 eV, and an optical one of 0.75 eV. A zero can also be false where the real crystal has a lower symmetry."}, "notes": ["The remaining notes are on the crystal's structure and ground state.", "r²SCAN puts the magnetic metals Cr, Fe and Co too low in energy beside many of their compounds, so one that has been made can seem unstable, most of all where that element is among its competing phases.", "r²SCAN can give a metal moments that are too large, or that the real one lacks, and can choose the wrong order."], "structure": {"cell": {"a": 8.104, "b": 4.662, "c": 8.624}, "sites": [["Fe", "8g", 0.1667, 0.1668, 0.25], ["Rh", "4c", 0, 0.6668, 0.25], ["Ir", "4a", 0, 0, 0], ["Ir", "8e", 0.3307, 0, 0]], "relaxed_in": "r²SCAN", "starting_structure": "a calculated one from the Alexandria database"}, "values": {"band_gap_eV": 0.0}, "ground_state": {"method": "r²SCAN", "program": "dft", "energy_above_hull_meV_per_atom": 38, "band_gap_eV": 0.0, "band_gap_with_spin_orbit_eV": 0.0, "magnetic_order": "antiferromagnetic"}, "run_times": {"this_property": ["HSE06 single point with band energies (12 atoms, 108 k-points, bands at 12 k-points, spin-polarised): 4.5 min on 16 vCPUs (Intel Xeon).", "HSE06 single point (12 atoms, 108 k-points, spin-polarised): 1.7 min on 16 vCPUs (Intel Xeon).", "Together these used 99 vCPU-minutes."]}}